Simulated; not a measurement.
{"formula": "FePd3Cu2", "space_group": "P4/mmm", "property": "electric field gradients and quadrupole couplings", "method": {"name": "r²SCAN", "program": "our DFT code", "known_error": "In our tests on 74 crystals, none a known magnet or with a U, 83 quadrupole couplings lay typically 10% from the measured ones, but small ones can be far off, and in four salts with nearly degenerate d orbitals Fe's Mössbauer splittings were mostly 1.6 to 3 times too large."}, "notes": ["The gradients are for atoms at rest. Vzz is the tensor's principal value of largest size. A coupling is the size of eQVzz/h, for the isotope's tabulated quadrupole moment Q (Stone, IAEA, INDC(NDS)-0833, 2021). A site's number counts its element's sites in the structure's order.", "The gradients are those of the magnetic state, whose order, uneven filling of the orbitals or slight distortion can give a site a gradient or an asymmetry that the structure's symmetry forbids. Where it makes a site's atoms differ, the largest is given. An NQR line leaves out the hyperfine field of that order, which would split it.", "The remaining notes are on the crystal's structure and ground state.", "r²SCAN puts the magnetic metals Cr, Fe and Co too low in energy beside many of their compounds, so one that has been made can seem unstable, most of all where that element is among its competing phases.", "r²SCAN can give a metal moments that are too large, or that the real one lacks, and can choose the wrong order."], "caution": "Some of these results are doubtful; see the notes after them.", "structure": {"cell": {"a": 3.042, "c": 8.718}, "sites": [["Fe", "1a", 0, 0, 0], ["Pd", "1d", 0.5, 0.5, 0.5], ["Pd", "2h", 0.5, 0.5, 0.1666], ["Cu", "2g", 0, 0, 0.3362]], "relaxed_in": "r²SCAN", "starting_structure": "a calculated one from the Alexandria database"}, "values": {"sites": {"Fe": {"Vzz_1e21_V_per_m2": 1.89, "asymmetry": 0.0}, "Pd1": {"Vzz_1e21_V_per_m2": -0.16, "asymmetry": 0.0, "isotope": "105Pd", "quadrupole_coupling_size_MHz": 2.59, "highest_NQR_line_MHz": 0.776}, "Pd2": {"Vzz_1e21_V_per_m2": -2.88, "asymmetry": 0.0, "isotope": "105Pd", "quadrupole_coupling_size_MHz": 46.0, "highest_NQR_line_MHz": 13.8}, "Cu": {"Vzz_1e21_V_per_m2": 1.0, "asymmetry": 0.0, "Vzz_axis": "along c (towards a neighbouring Cu)", "isotope": "63Cu", "quadrupole_coupling_size_MHz": 5.33, "highest_NQR_line_MHz": 2.67}}}, "ground_state": {"method": "r²SCAN", "program": "our DFT code", "energy_above_hull_meV_per_atom": 9, "magnetic_order": "ferromagnetic"}, "notes_on_the_results": {"notes": ["By Löwdin's projections, Cu's d orbitals hold 9.79 electrons, and dxy + dx²−y² − (dxz + dyz)/2 − dz² is +0.02, with z along the axis of Vzz. These counts move charge from anions to cations, so they compare only between sites with like neighbours, and to about 0.03 electron. A positive imbalance makes Vzz more positive, but uneven p orbitals, which aren't counted, often outweigh it.", "The gradient at Pd1 and Pd2 is what is left of large parts that cancel. In our repeats of gradients over 0.3 × 10²¹ V/m² that passed our other checks, our DFT code's and VASP's sizes differed by over a quarter at 3 of 36 sites of Pd and 12 of 55 of Pt.", "At Fe, Pd1 and Pd2, a coarser mesh of k-points may change the gradient by up to a quarter, or by 0.04 × 10²¹ V/m² where it is small.", "The remaining notes are on the crystal's structure and ground state.", "The crystal's relaxation moved far from the starting structure."]}, "run_times": {"this_property": ["Our DFT code, r²SCAN single point with electric field gradients, 2 runs (6 atoms, spin-polarised): 33 s (2,250 k-points) and 59 s (4,800 k-points) on 16 vCPUs (AMD EPYC).", "Our DFT code, r²SCAN single point (6 atoms, 1,024 k-points, spin-polarised): 63 s on 4 vCPUs (AMD EPYC).", "Together these used 29 vCPU-minutes."]}}